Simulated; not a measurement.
{"formula": "Y2Al", "space_group": "Cmcm", "property": "electric field gradients and quadrupole couplings", "method": {"name": "r²SCAN", "program": "dft", "known_error": "In our tests on 74 crystals, 83 quadrupole couplings of various elements lay typically 10% from the measured ones, and within 25% four times in five, though small ones can be far off."}, "notes": ["The gradients are for atoms at rest. Vzz is the tensor's principal value of largest size. A coupling is the size of eQVzz/h, for the isotope's tabulated quadrupole moment Q (Stone, IAEA, INDC(NDS)-0833, 2021). A site's number counts its element's sites in the structure's order."], "caution": "Some of these results are doubtful; see the notes after them.", "values": {"sites": {"Y1": {"Vzz_1e21_V_per_m2": -2.2, "asymmetry": 0.07}, "Y2": {"Vzz_1e21_V_per_m2": 9.36, "asymmetry": 0.04}, "Al": {"Vzz_1e21_V_per_m2": -0.18, "asymmetry": 0.35, "Vzz_axis": "along c", "isotope": "27Al", "quadrupole_coupling_size_MHz": 0.624, "highest_NQR_line_MHz": 0.183}}}, "structure": {"cell": {"a": 3.754, "b": 16.453, "c": 5.173}, "sites": [["Y", "4c", 0, 0.0778, 0.25], ["Y", "4c", 0, 0.7748, 0.25], ["Al", "4c", 0, 0.4233, 0.25]], "relaxed_in": "r²SCAN", "starting_structure": "a calculated one from the Alexandria database"}, "ground_state": {"method": "r²SCAN", "program": "dft", "energy_above_hull_meV_per_atom": 47, "magnetic_order": "none"}, "notes_on_the_results": {"notes": ["By Löwdin's projections, Al's p orbital along the axis of Vzz holds 0.83 electrons, and the two across it 0.80 each on average. These counts move charge from anions to cations, so they compare only between sites with like neighbours, and to about 0.03 electron. In our tests an imbalance of under 0.2 electron followed the gradient poorly.", "At Y1 and Y2, a coarser mesh of k-points may change the gradient by up to a quarter, or by 0.04 × 10²¹ V/m² where it is small.", "The remaining notes are on the crystal's structure and ground state.", "The crystal lies 47 meV per atom above another structure of this formula, one from the Materials Project in space group Pnma."]}, "run_times": {"this_property": ["r²SCAN single point with electric field gradients (6 atoms, 2,500 k-points): 25 s on 16 vCPUs (Intel Xeon).", "r²SCAN single point with electric field gradients (6 atoms, 1,152 k-points): 40 s on 4 vCPUs (Intel Xeon).", "r²SCAN single point (6 atoms, 560 k-points): 31 s on 4 vCPUs (Intel Xeon).", "Together these used 11 vCPU-minutes."]}}